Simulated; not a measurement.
{"formula": "NbCo5Al4", "space_group": "P4/mmm", "property": "plasma frequency and Fermi velocity", "method": {"name": "r²SCAN", "program": "The DFT code and BoltzTraP2 26.3.1", "known_error": "In our tests on 28 metals, its plasma frequencies missed the measured ones by 13% in the median and were mostly too high, most of all in the magnets Fe and FeSn, at 1.7 and 2.6 times the measured."}, "notes": ["BoltzTraP2 interpolated the bands from 572 irreducible k-points. The sums over the Fermi surface are at 300 K, without spin–orbit coupling. The plasma frequency is Drude's, unscreened. All electrons are taken to have one mean free path λ, which isn't calculated. Correlations that make electrons heavier are left out.", "These are the figures of the magnetic order that is given, and can change much with that order.", "The remaining notes are on the crystal's structure and ground state.", "r²SCAN puts the magnetic metals Cr, Fe and Co too low in energy beside many of their compounds, so one that has been made can seem unstable, most of all where that element is among its competing phases.", "r²SCAN can give a metal moments that are too large, or that the real one lacks, and can choose the wrong order."], "structure": {"cell": {"a": 2.821, "c": 15.091}, "sites": [["Nb", "1a", 0, 0, 0], ["Co", "1d", 0.5, 0.5, 0.5], ["Co", "2h", 0.5, 0.5, 0.1176], ["Co", "2h", 0.5, 0.5, 0.311], ["Al", "2g", 0, 0, 0.2144], ["Al", "2g", 0, 0, 0.405]], "relaxed_in": "r²SCAN", "starting_structure": "a calculated one from the Alexandria database"}, "values": {"plasma_frequency_eV": 3.72, "rms_fermi_velocity_1e5_m_per_s": 4.36, "resistivity_times_mean_free_path_1e-16_ohm_m2": 17.4, "lowest_plasma_frequency_eV": 2.71, "highest_plasma_frequency_eV": 4.14, "resistivity_times_mean_free_path_along_best_axis_1e-16_ohm_m2": 14.1, "resistivity_times_mean_free_path_along_worst_axis_1e-16_ohm_m2": 32.6}, "ground_state": {"method": "r²SCAN", "program": "dft", "energy_above_hull_meV_per_atom": 61, "magnetic_order": "antiferromagnetic"}, "notes_on_the_results": {"notes": ["The plasma frequency is 4.14 eV in the ab plane and 2.71 along c, with a root mean square of 3.72. On their own k-mesh, these sums have 0.34 states per eV and atom at the Fermi level.", "The resistivity times λ is 14.1 × 10⁻¹⁶ Ω m² in the ab plane and 32.6 along c, with a harmonic mean of 17.4."]}, "run_times": {"this_property": ["r²SCAN single point with band energies, 8 runs (20 atoms, 400 k-points, spin-polarised): from 40 s (bands at 119 k-points) to 2.5 min (bands at 40 k-points) on 16 vCPUs (AMD EPYC), summing to 9.6 min.", "BoltzTraP2, band interpolation and Boltzmann transport, 4 runs (20 atoms, 30 bands): from 7 s (40 irreducible k-points) to 11 s (572 irreducible k-points) on 4 vCPUs (AMD EPYC), summing to 35 s.", "Together these used 2.6 vCPU-hours."]}}